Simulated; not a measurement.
{"formula": "Fe6AlB2", "space_group": "Immm", "property": "electric field gradients and quadrupole couplings", "method": {"name": "r²SCAN", "program": "dft", "known_error": "In our tests on 74 crystals, none a known magnet or with a U, 83 quadrupole couplings lay typically 10% from the measured ones, but small ones can be far off, and in four salts with nearly degenerate d orbitals Fe's Mössbauer splittings were mostly 1.6 to 3 times too large."}, "notes": ["The gradients are for atoms at rest. Vzz is the tensor's principal value of largest size. A coupling is the size of eQVzz/h, for the isotope's tabulated quadrupole moment Q (Stone, IAEA, INDC(NDS)-0833, 2021). A site's number counts its element's sites in the structure's order.", "The gradients are those of the magnetic state, whose order, uneven filling of the orbitals or slight distortion can give a site a gradient or an asymmetry that the structure's symmetry forbids. Where it makes a site's atoms differ, the largest is given. An NQR line leaves out the hyperfine field of that order, which would split it.", "The remaining notes are on the crystal's structure and ground state.", "r²SCAN puts the magnetic metals Cr, Fe and Co too low in energy beside many of their compounds, so one that has been made can seem unstable, most of all where that element is among its competing phases.", "r²SCAN can give a metal moments that are too large, or that the real one lacks, and can choose the wrong order."], "caution": "Some of these results are doubtful; see the notes after them.", "values": {"sites": {"Fe1": {"Vzz_1e21_V_per_m2": 2.1, "asymmetry": 0.34}, "Fe2": {"Vzz_1e21_V_per_m2": 4.6, "asymmetry": 0.3}, "Fe3": {"Vzz_1e21_V_per_m2": 1.58, "asymmetry": 0.31}, "Al1": {"Vzz_1e21_V_per_m2": -1.49, "asymmetry": 0.45, "Vzz_axis": "along a", "isotope": "27Al", "quadrupole_coupling_size_MHz": 5.28, "highest_NQR_line_MHz": 1.53}, "Al2": {"Vzz_1e21_V_per_m2": 0.33, "asymmetry": 0.85, "Vzz_axis": "along b", "isotope": "27Al", "quadrupole_coupling_size_MHz": 1.19, "highest_NQR_line_MHz": 0.321}, "B1": {"Vzz_1e21_V_per_m2": 0.6, "asymmetry": 0.26, "isotope": "11B", "quadrupole_coupling_size_MHz": 0.593, "highest_NQR_line_MHz": 0.3}, "B2": {"Vzz_1e21_V_per_m2": -0.43, "asymmetry": 0.07, "isotope": "11B", "quadrupole_coupling_size_MHz": 0.42, "highest_NQR_line_MHz": 0.21}}}, "structure": {"cell": {"a": 6.709, "b": 7.091, "c": 7.815}, "sites": [["Fe", "8l", 0, 0.2197, 0.2476], ["Fe", "8m", 0.2996, 0, 0.3184], ["Fe", "8n", 0.2916, 0.2004, 0], ["Al", "2a", 0, 0, 0], ["Al", "2c", 0.5, 0.5, 0], ["B", "4g", 0, 0.36, 0], ["B", "4j", 0.5, 0, 0.1109]], "relaxed_in": "r²SCAN", "starting_structure": "a calculated one from the Alexandria database"}, "ground_state": {"method": "r²SCAN", "program": "dft", "energy_above_hull_meV_per_atom": 89, "magnetic_order": "ferromagnetic"}, "notes_on_the_results": {"notes": ["By Löwdin's projections, Al1's p orbital along the axis of Vzz holds 0.93 electrons, and the two across it 0.84 each on average; Al2's p orbital along the axis of Vzz holds 0.92 electrons, and the two across it 0.94 each on average. These counts move charge from anions to cations, so they compare only between sites with like neighbours, and to about 0.03 electron. In our tests an imbalance of under 0.2 electron followed the gradient poorly.", "At Fe1, Fe2, Fe3, B1 and B2, a coarser mesh of k-points may change the gradient by up to a quarter, or by 0.04 × 10²¹ V/m² where it is small.", "Where the asymmetry is near 1, Vzz's sign and axis say little."]}, "run_times": {"this_property": ["r²SCAN single point with electric field gradients, 2 runs (18 atoms, spin-polarised): 46 s (500 k-points) and 86 s (10×10×10 k-mesh) on 16 vCPUs (AMD EPYC).", "r²SCAN single point (18 atoms, 500 k-points, spin-polarised): 68 s on 16 vCPUs (AMD EPYC).", "Together these used 53 vCPU-minutes."]}}